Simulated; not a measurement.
{"formula": "CaAg7Al5", "space_group": "Imm2", "property": "electric field gradients and quadrupole couplings", "method": {"name": "r²SCAN", "program": "dft", "known_error": "In our tests on 74 crystals, 83 quadrupole couplings of various elements lay typically 10% from the measured ones, and within 25% four times in five, though small ones can be far off."}, "notes": ["The gradients are for atoms at rest. Vzz is the tensor's principal value of largest size. A coupling is the size of eQVzz/h, for the isotope's tabulated quadrupole moment Q (Stone, IAEA, INDC(NDS)-0833, 2021). A site's number counts its element's sites in the structure's order."], "caution": "Some of these results are doubtful; see the notes after them.", "structure": {"cell": {"a": 5.381, "b": 9.288, "c": 9.173}, "sites": [["Ca", "2a", 0, 0, 0], ["Ag", "2a", 0, 0, 0.3355], ["Ag", "2a", 0, 0, 0.6535], ["Ag", "2b", 0, 0.5, 0.2788], ["Ag", "4d", 0, 0.2911, 0.5083], ["Ag", "4d", 0, 0.344, 0.9989], ["Al", "2b", 0, 0.5, 0.7272], ["Al", "8e", 0.249, 0.2537, 0.255]], "relaxed_in": "r²SCAN", "starting_structure": "a calculated one from the Alexandria database"}, "values": {"sites": {"Ca": {"Vzz_1e21_V_per_m2": 0.49, "asymmetry": 0.02, "isotope": "43Ca", "quadrupole_coupling_size_MHz": 0.479, "highest_NQR_line_MHz": 0.103}, "Ag1": {"Vzz_1e21_V_per_m2": 3.15, "asymmetry": 0.48}, "Ag2": {"Vzz_1e21_V_per_m2": 3.34, "asymmetry": 0.03}, "Ag3": {"Vzz_1e21_V_per_m2": -1.73, "asymmetry": 0.38}, "Ag4": {"Vzz_1e21_V_per_m2": 3.44, "asymmetry": 0.88}, "Ag5": {"Vzz_1e21_V_per_m2": -2.53, "asymmetry": 0.78}, "Al1": {"Vzz_1e21_V_per_m2": 0.64, "asymmetry": 0.81, "Vzz_axis": "along c", "isotope": "27Al", "quadrupole_coupling_size_MHz": 2.27, "highest_NQR_line_MHz": 0.62}, "Al2": {"Vzz_1e21_V_per_m2": -0.57, "asymmetry": 0.72, "Vzz_axis": "at 45° to its shortest bond (to Ag)", "isotope": "27Al", "quadrupole_coupling_size_MHz": 2.03, "highest_NQR_line_MHz": 0.563}}}, "ground_state": {"method": "r²SCAN", "program": "dft", "energy_above_hull_meV_per_atom": 1, "magnetic_order": "none"}, "notes_on_the_results": {"notes": ["At Al2, a coarser mesh of k-points changes the gradient by 7%.", "By Löwdin's projections, Al1's p orbital along the axis of Vzz holds 0.96 electrons, and the two across it 0.80 each on average; Al2's p orbital along the axis of Vzz holds 0.90 electrons, and the two across it 0.91 each on average. These counts move charge from anions to cations, so they compare only between sites with like neighbours, and to about 0.03 electron. In our tests an imbalance of under 0.2 electron followed the gradient poorly.", "At Ca, Ag1, Ag2, Ag3, Ag4 and Ag5, a coarser mesh of k-points may change the gradient by up to a quarter, or by 0.04 × 10²¹ V/m² where it is small.", "Where the asymmetry is near 1, Vzz's sign and axis say little."]}, "run_times": {"this_property": ["r²SCAN single point with electric field gradients, 2 runs (13 atoms): 11 s (384 k-points) and 21 s (864 k-points) on 16 vCPUs (AMD EPYC).", "r²SCAN single point (13 atoms, 384 k-points): 18 s on 16 vCPUs (AMD EPYC).", "Together these used 13 vCPU-minutes."]}}